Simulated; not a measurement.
{"formula": "Sr2CuO3", "space_group": "Immm", "property": "relaxed structure and formation energy", "method": {"name": "r²SCAN", "program": "dft", "known_error": "On oxides and halides in our tests, it missed measured formation enthalpies by 0.07 eV per atom and volumes by 1% on average. Its competing phases and elements may have used one too. Put on one zero, their energies agreed within 0.13 meV per atom in nine of ten, but about one magnetic run in fifty ended in another state."}, "notes": ["A learned potential took the relaxation's first steps, and DFT finished it. No distortion of lower symmetry was looked for, except any that an order of spins or orbitals brings, so the crystal may be unstable against one.", "The hull is built from a list of measured and predicted phases of these elements, in the same method. Most of those were relaxed by a learned potential and then loosely by DFT, which in a few left the potential's cell as it was.", "In our tests the cohesive energies of 22 transition metals missed by 0.4 eV per atom on average, and a compound carries its elements' errors in proportion.", "A label such as O1 counts that element's sites, in the structure's order.", "The formation energy is relative to fcc Sr (ferromagnetic in r²SCAN, unlike the real metal; the moments lower that metal by about 8 meV per Sr atom), fcc Cu and O₂ molecules.", "Its gap is called direct or indirect in the zone of the magnetic cell, which is twice as large as the crystal's primitive cell and folds its bands.", "r²SCAN can choose the wrong magnetic order, or give one to a crystal that really has none."], "caution": "Some of these results are doubtful; see the notes after them.", "values": {"formation_energy_eV_per_atom": -2.317, "energy_above_hull_meV_per_atom": 0, "cohesive_energy_eV_per_atom": 4.99, "band_gap_eV": 1.14, "gap_is_direct": false, "least_direct_gap_eV": 1.23, "density_g_per_cm3": 5.48, "volume_Å3_per_atom": 14.47, "magnetic_order": "antiferromagnetic", "kind_of_order_is_decided_in_this_method": true, "net_moment_μB_per_formula_unit": 0.0, "dimensions_of_bonding": 3, "is_polar": false, "nearest_neighbours_Å": {"Cu–O": 1.95, "Sr–O": 2.51}, "neighbours": {"Sr": "7 O (1 at 2.51, 2 at 2.56 and 4 at 2.63 Å)", "Cu": "4 O (2 at 1.95 and 2 at 1.96 Å) [CuO₄ square]", "O1": "2 Cu at 1.96 Å (180° apart) and 4 Sr at 2.56 Å", "O2": "1 Cu at 1.95 Å and 5 Sr (1 at 2.51 and 4 at 2.63 Å)"}, "shortest_distances_of_other_pairs_Å": {"Sr–Cu": 3.22, "Sr–Sr": 3.51, "Cu–Cu": 3.51}, "lowest_mixture_of_other_formulas": [{"formula": "SrCuO2", "space_group": "Cmcm", "share_of_atoms": 0.667, "formation_energy_eV_per_atom": -1.941, "structure_is_from": "the Materials Project"}, {"formula": "SrO", "space_group": "Fm-3m", "share_of_atoms": 0.333, "formation_energy_eV_per_atom": -2.976, "structure_is_from": "the Materials Project"}], "energy_above_that_mixture_meV_per_atom": -32}, "measured": ["Measured at an unlisted temperature: a = 3.503 Å, b = 3.916 Å and c = 12.716 Å (Weller and Lines, Journal of Solid State Chemistry 82, 21, 1989; COD 1530992). The relaxed volume is 0.4% smaller. In the measured cell, the relaxed fractional coordinates put every atom within 0.01 Å of its measured place.", "The measured optical gap is about 1.5 eV, the absorption edge, at an unstated temperature, taken here to be of the form with space group Immm (quoted by Popović et al., arXiv:cond-mat/0101302, 2001).", "The measured magnetic order is antiferromagnetic, doubling the 3.5 Å and 3.9 Å axes, by neutron diffraction, on a single crystal, at low temperature (Kojima et al., arXiv:cond-mat/9701091, 1997).", "The measured ordered moment of its Cu atoms is 0.06 μB, by neutron diffraction, on a single crystal (Kojima et al., arXiv:cond-mat/9701091, 1997).", "The measured Néel temperature is 5.41 K, by neutron diffraction, on a single crystal (Kojima et al., arXiv:cond-mat/9701091, 1997).", "The measured direction of the moments is along the 3.9 Å axis, parallel to the Cu–O chains, by neutron diffraction, on a single crystal (Kojima et al., arXiv:cond-mat/9701091, 1997).", "The measured Debye temperature is 448 K, from the specific heat, on a single crystal (Karmakar et al., arXiv:1706.01262, 2017).", "A real order can be non-collinear, or repeat over a longer distance than any of the few arrangements that are calculated.", "An ordered moment that is measured by neutrons includes the orbital part, and in an antiferromagnet is lowered by zero-point fluctuations of the spins, while a calculated one is the spin within a sphere.", "Measured: band gap 1.5 eV (single-chain cuprate).", "Measured: volume 14.54 Å³/atom (diffraction)."], "structure": {"cell": {"a": 3.51, "b": 3.915, "c": 12.64}, "sites": [["Sr", "4i", 0, 0, 0.3528], ["Cu", "2a", 0, 0, 0], ["O", "2d", 0.5, 0, 0.5], ["O", "4i", 0, 0, 0.1544]], "relaxed_in": "r²SCAN", "before_relaxation": {"source": "a measured one from the Crystallography Open Database", "space_group": "Immm", "cell": {"a": 3.503, "b": 3.916, "c": 12.716}, "sites": [["Sr", "4i", 0, 0, 0.3521], ["Cu", "2a", 0, 0, 0], ["O", "2d", 0.5, 0, 0.5], ["O", "4i", 0, 0, 0.1547]]}}, "notes_on_the_results": {"notes": ["Through its 7 O, Sr shares faces with 2 Sr, edges with 7 Sr and 4 Cu, and corners with 6 Sr and 1 Cu. Through its 4 O, Cu shares edges with 8 Sr, and corners with 2 Sr and 2 Cu (Cu–O–Cu 180°).", "Learned potentials relaxed some other structures of this formula and put them higher, and DFT didn't calculate them. The nearest is in space group Cmcm, and is estimated to lie about 280 meV per atom higher.", "The relaxed crystal is itself among the listed phases, one from the Materials Project, and the Materials Project or the COD lists a sample in its space group.", "Without a U, the gap in r²SCAN of a compound with moments on an open d shell can be several times too narrow."]}, "run_times": {"relaxation_and_ground_state": ["r²SCAN single point, 12 runs: from 4 s (6 atoms, 336 k-points, light settings) to 14 s (12 atoms, 240 k-points, spin-polarised) on 4 vCPUs, summing to 85 s.", "r²SCAN single point, 4 runs (spin-polarised, light settings): from 5 s (12 atoms, 200 k-points) to 12 s (24 atoms, 108 k-points) on 16 vCPUs (AMD EPYC), summing to 28 s.", "r²SCAN relaxation, 3 runs: from 10 s (6 atoms, 480 k-points, 5 steps) to 16 s (12 atoms, 60 k-points, spin-polarised, 6 steps) on 4 vCPUs, summing to 39 s.", "r²SCAN relaxation (6 atoms, 480 k-points, spin-polarised, 6 steps): 11 s on 16 vCPUs (AMD EPYC).", "r²SCAN single point with band energies, 3 runs (12 atoms, 240 k-points, spin-polarised): from 14 s (bands at 15 k-points) to 19 s (bands at 96 k-points) on 16 vCPUs (AMD EPYC), summing to 50 s.", "Together these used 32 vCPU-minutes."]}}